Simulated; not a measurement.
{"film": "amorphous GeSe₂", "guest": "Fe", "method": "Plane-wave PAW DFT in our DFT code, at Γ, in fixed periodic cells with one added atom of the guest. Many starts were proposed by a learned potential, and r²SCAN found every structure here, with a cutoff of 330 eV, coarse grids and a held total spin. Energies are single points at those structures, with a free spin and the program's search for lower electronic states, in r²SCAN, r²SCAN+rVV10 and PBEsol at 570 eV, and in HSE06 and DD-PBE0 at 510 eV. (The cutoffs are smooth, and the program's warnings quote their upper ends, 10% higher.) Another method may prefer another site, spin or path than r²SCAN's. DD-PBE0 is PBE0 with 1/ε∞ of exact exchange, here 0.18. A full shell with a wide gap was tested for a magnetic state only in r²SCAN. There is no spin–orbit coupling, and no thermal or zero-point term. A cell's highest filled and lowest empty Kohn–Sham levels are given where they lie at the guest, shifted for its images, which can put them outside the gap.", "cells": "The film is modelled by 6 periodic cells, with no surface, which were chosen from 10 for a low energy and a wide gap. First a learned NEP potential quenched them from the melt at a median rate of about 0.5 K/ps under 0.3 GPa, and the learned PET-MAD-S 1.6 annealed those. r²SCAN, in an earlier build of our DFT code, then aged each by keeping whichever of over 100 local disturbances lowered it, and r²SCAN+rVV10 relaxed it to zero stress. This record uses 3 of them. ", "check_against_measurements": "We found no measured energy of solution or charge level to check these against. In As₂Se₃, cells with Cu, Ag or Au are stablest at −1 at mid-gap, while tracers of all three drift as about +1 in the real glass. In HSE06, +1 lies under 0.1 eV higher (4% of the gap or less). The guest's Bader charge is nearly the same at both, so the glass holds the two further electrons. Ten ions' bonds in silica, two silicate glasses and As₂Se₃ were a mean of 3.7% from those in X-ray absorption, and mostly too long, which missed our mark of 3%. The measured ions have compensating charges nearby, which these lack, and six are in a glass of another composition.", "known_errors": "Cells scatter by a median 0.14 eV, and in 10 trials another seed's first search moved the stablest energy by a mean of 0.15 eV (each about 6% of a typical one), and at worst by 0.65 eV. In cells four times as large, 9 energies at charge +1 moved by a mean of 0.02 eV (about 1%), 16 at +2 by 0.10 eV (2%), and 10 at higher charges by 0.25 eV (5%), and at worst by 0.53 eV. About a tenth of charged sites have a potential that is centred away from the guest, and can be further off. VASP's r²SCAN, at the same structures, differed from 21 energies of solution by a mean of 0.04 eV (1.5%). A search twice as hard found a site over 0.1 eV lower for 16 of 81 charges, and ended that much higher for 3. Real films have rarer and deeper sites, and other defects, than a few small cells do, and their density may differ.", "film_alone": {"atoms_in_a_cell": {"Ge": 34, "Se": 68}, "density_g_per_cm3": 4.15, "r²SCAN_permittivity_at_Γ_as_a_median_of_three_cells": {"static": 7.86, "optical": 5.7}, "flaws_summed_over_these_cells": {"Ge with 2 bonds": 5, "Ge with 3 bonds": 3, "Se with 3 bonds": 4, "Se with 1 bonds": 1}}, "definitions": "An energy of solution is that of moving one atom from its own crystal (ferromagnetic bcc Fe, relaxed in each semilocal method on a dense mesh), or from the vacuum, to the lowest site found in a cell. Any electrons go to or from the middle of that method's gap. A real contact sets another Fermi level, and each eV higher adds the charge × 1 eV, so a negative energy needn't mean that the metal dissolves. A charge is the whole cell's, and needn't be the guest's oxidation state. Its images are corrected by Kumagai and Oba's scheme. Charges from −1 to +3 were tried. A learned potential relaxed over 100 starts in a cell, in its voids and its bonds, and at each charge r²SCAN relaxed the lowest few and some others. In cell 2 r²SCAN also started from low sites found there for Co. The guest replaces no atom, so a slow reaction with the film could end lower. A charge has values only if r²SCAN leaves no loose electron, hole or spin in the film in at least half of the cells, though the film's own bonds may take up or give a pair of electrons. A level under 0 or over the gap lies in a band. Two of the film's atoms count as bonded up to 0.33 Å over their covalent radii's sum, unless both are Si, Ge, B or P and they share two or more N, O or C neighbours. A bond is listed as broken or made only if their distance also changes by over 0.5 Å, and a metal's contacts with metals, Si or Ge aren't listed.", "stablest_charge_at_mid-gap": {"r²SCAN": "0", "r²SCAN+rVV10": "0", "PBEsol": "0", "HSE06": "0", "DD-PBE0": "0"}, "its_mean_energy_of_solution_eV": {"from_its_crystal": {"r²SCAN": -0.39, "r²SCAN+rVV10": -0.39, "PBEsol": 0.28}, "from_the_free_atom": {"r²SCAN": -5.01, "r²SCAN+rVV10": -5.27, "PBEsol": -5.38, "HSE06": -4.43, "DD-PBE0": -4.52}}, "references'_moments_μB": {"the_free_atom": 4.0, "an_atom_of_its_crystal": {"r²SCAN": 2.6, "r²SCAN+rVV10": 2.6, "PBEsol": 2.1}}, "methods_agree_on": {"the_stablest_charge": true, "the_sign_from_its_crystal": false, "the_sign_from_the_free_atom": true}, "by_charge": {"−1": {"mean_from_its_crystal_eV": {"r²SCAN": 0.02, "r²SCAN+rVV10": 0.01, "PBEsol": 0.6}, "mean_from_the_free_atom_eV": {"r²SCAN": -4.61, "r²SCAN+rVV10": -4.87, "PBEsol": -5.06, "HSE06": -3.83, "DD-PBE0": -3.98}, "r²SCAN_lowest_sites": {"cell 1": {"from_its_crystal_eV": -0.05, "charge_correction_in_that_eV": 0.1, "film's_bonds_changed": {"broken": {"Ge–Se": 2, "Se–Se": 1}, "made": {"Ge–Se": 1, "Se–Se": 1}}, "neighbours_Å": "Se 2.47, Se 2.50, Se 2.58, Se 2.60, Se 2.65", "guest's_Bader_charge_e": 0.95, "cell's_moment_μB": 3.0, "guest's_Hirshfeld_moment_μB": 3.33, "atoms_within_3.6_Å_of_the_guest_xyz": "Se 0.82 2.24 0.63; Se -2.43 0.11 0.58; Se 1.26 -0.99 2.02; Se -0.20 -2.48 -0.76; Se 1.53 0.24 -2.16; Ge 1.78 -2.80 0.54"}, "cell 2": {"from_its_crystal_eV": 0.32, "charge_correction_in_that_eV": 0.1, "film's_bonds_changed": {"broken": {"Ge–Se": 5, "Se–Se": 1}, "made": {"Ge–Ge": 1, "Ge–Se": 3, "Se–Se": 1}}, "neighbours_Å": "Se 2.37, Se 2.38, Se 2.45, Se 2.50", "guest's_Bader_charge_e": 0.88, "cell's_moment_μB": 3.0, "guest's_Hirshfeld_moment_μB": 3.27, "atoms_within_3.6_Å_of_the_guest_xyz": "Se -0.35 2.32 0.33; Se 1.78 -0.72 -1.40; Se -2.23 0.21 -1.01; Se -0.71 -1.71 1.69; Ge -2.92 -1.09 0.88; Ge 1.42 2.72 1.71"}, "cell 3": {"from_its_crystal_eV": -0.21, "charge_correction_in_that_eV": 0.11, "film's_bonds_changed": {"broken": {"Se–Se": 1}}, "neighbours_Å": "Se 2.42, Se 2.43, Se 2.44, Se 2.60", "guest's_Bader_charge_e": 0.96, "cell's_moment_μB": 3.0, "guest's_Hirshfeld_moment_μB": 3.43, "highest_filled_level": {"share_on_the_guest": 0.76}, "atoms_within_3.6_Å_of_the_guest_xyz": "Se -0.99 0.03 2.21; Se 1.80 1.56 -0.46; Se -1.88 -0.45 -1.49; Se 1.39 -2.10 -0.65; Ge -0.75 -2.43 -1.70; Ge -1.61 2.23 1.98; Ge 3.15 0.78 1.22; Se -1.57 3.17 -0.24"}}}, "0": {"mean_from_its_crystal_eV": {"r²SCAN": -0.39, "r²SCAN+rVV10": -0.39, "PBEsol": 0.28}, "mean_from_the_free_atom_eV": {"r²SCAN": -5.01, "r²SCAN+rVV10": -5.27, "PBEsol": -5.38, "HSE06": -4.43, "DD-PBE0": -4.52}, "r²SCAN_lowest_sites": {"cell 1": {"from_its_crystal_eV": -0.5, "film's_bonds_changed": {"broken": {"Ge–Se": 2, "Se–Se": 1}, "made": {"Ge–Se": 1, "Se–Se": 1}}, "neighbours_Å": "Se 2.45, Se 2.54, Se 2.60, Se 2.62, Se 2.78", "guest's_Bader_charge_e": 0.99, "cell's_moment_μB": 4.0, "guest's_Hirshfeld_moment_μB": 3.46, "lowest_empty_level": {"share_on_the_guest": 0.56}, "atoms_within_3.6_Å_of_the_guest_xyz": "Se 0.75 2.22 0.69; Se -0.26 -2.44 -0.64; Se 1.51 0.24 -2.10; Se 1.24 -0.95 2.10; Se -2.68 0.27 0.70; Ge 1.75 -2.77 0.65"}, "cell 2": {"from_its_crystal_eV": -0.04, "film's_bonds_changed": {"broken": {"Ge–Se": 5, "Se–Se": 1}, "made": {"Ge–Ge": 1, "Ge–Se": 3, "Se–Se": 1}}, "neighbours_Å": "Se 2.36, Se 2.36, Se 2.53, Se 2.54", "guest's_Bader_charge_e": 0.93, "cell's_moment_μB": 4.0, "guest's_Hirshfeld_moment_μB": 3.4, "highest_filled_level": {"share_on_the_guest": 0.72}, "atoms_within_3.6_Å_of_the_guest_xyz": "Se -0.38 2.29 0.40; Se 1.76 -0.75 -1.37; Se -0.72 -1.72 1.71; Se -2.30 0.28 -1.05; Ge -2.90 -1.11 0.84; Ge 1.39 2.69 1.80"}, "cell 3": {"from_its_crystal_eV": -0.62, "film's_bonds_changed": {"broken": {"Se–Se": 1}}, "neighbours_Å": "Se 2.42, Se 2.43, Se 2.44, Se 2.60", "guest's_Bader_charge_e": 0.96, "cell's_moment_μB": 4.0, "guest's_Hirshfeld_moment_μB": 3.43, "highest_filled_level": {"share_on_the_guest": 0.78}, "atoms_within_3.6_Å_of_the_guest_xyz": "Se -0.98 0.03 2.21; Se 1.80 1.56 -0.46; Se -1.89 -0.45 -1.48; Se 1.39 -2.10 -0.64; Ge -0.76 -2.44 -1.68; Ge -1.59 2.23 1.97; Ge 3.14 0.78 1.22; Se -1.56 3.17 -0.24"}}}, "+1": {"mean_from_its_crystal_eV": {"r²SCAN": 0.15, "r²SCAN+rVV10": 0.13, "PBEsol": 0.41}, "mean_from_the_free_atom_eV": {"r²SCAN": -4.47, "r²SCAN+rVV10": -4.76, "PBEsol": -5.24, "HSE06": -3.71, "DD-PBE0": -3.9}, "r²SCAN_lowest_sites": {"cell 1": {"from_its_crystal_eV": 0.26, "charge_correction_in_that_eV": 0.19, "film's_bonds_changed": {"broken": {"Ge–Se": 2, "Se–Se": 1}, "made": {"Ge–Se": 2, "Se–Se": 1}}, "neighbours_Å": "Se 2.46, Se 2.53, Se 2.59, Se 2.62, Se 2.76", "guest's_Bader_charge_e": 1.01, "cell's_moment_μB": 5.0, "guest's_Hirshfeld_moment_μB": 3.49, "atoms_within_3.6_Å_of_the_guest_xyz": "Se 0.78 2.23 0.67; Se -0.28 -2.44 -0.63; Se 1.51 0.23 -2.10; Se 1.22 -0.93 2.13; Se -2.65 0.29 0.74; Ge 1.71 -2.77 0.68"}, "cell 2": {"from_its_crystal_eV": 0.51, "charge_correction_in_that_eV": 0.16, "film's_bonds_changed": {"broken": {"Ge–Se": 2}, "made": {"Ge–Se": 1}}, "neighbours_Å": "Se 2.40, Se 2.40, Ge 2.41, Se 2.46, Se 2.47, Ge 2.97", "guest's_Bader_charge_e": 0.8, "cell's_moment_μB": 3.0, "guest's_Hirshfeld_moment_μB": 2.85, "highest_filled_level": {"share_on_the_guest": 0.54}, "lowest_empty_level": {"share_on_the_guest": 0.18}, "atoms_within_3.6_Å_of_the_guest_xyz": "Se 0.43 1.35 -1.94; Se 0.05 0.78 2.27; Ge -1.62 1.64 0.70; Se 1.95 -1.45 0.39; Se -1.43 -1.98 0.34; Ge 0.22 -1.85 2.32; Ge -1.72 0.90 -3.03"}, "cell 3": {"from_its_crystal_eV": -0.32, "charge_correction_in_that_eV": 0.16, "film's_bonds_changed": {"broken": {"Se–Se": 1}}, "neighbours_Å": "Se 2.39, Se 2.40, Se 2.41, Se 2.54", "guest's_Bader_charge_e": 1.09, "cell's_moment_μB": 5.0, "guest's_Hirshfeld_moment_μB": 3.74, "lowest_empty_level": {"share_on_the_guest": 0.72}, "atoms_within_3.6_Å_of_the_guest_xyz": "Se 1.65 1.64 -0.53; Se -1.09 0.18 2.12; Se -1.82 -0.30 -1.55; Se 1.34 -2.04 -0.70; Ge -0.79 -2.36 -1.81; Ge 3.07 0.91 1.15; Ge -1.73 2.39 1.82; Se 2.01 -0.32 2.93"}}}, "+2": {"mean_from_its_crystal_eV": {"r²SCAN": 0.95, "r²SCAN+rVV10": 0.93, "PBEsol": 1.26}, "mean_from_the_free_atom_eV": {"r²SCAN": -3.68, "r²SCAN+rVV10": -3.95, "PBEsol": -4.4, "HSE06": -3.18, "DD-PBE0": -3.3}, "r²SCAN_lowest_sites": {"cell 1": {"from_its_crystal_eV": 1.03, "charge_correction_in_that_eV": 0.64, "film's_bonds_changed": "none", "neighbours_Å": "Se 2.43, Se 2.47, Se 2.51, Se 2.53", "guest's_Bader_charge_e": 0.96, "cell's_moment_μB": 4.0, "guest's_Hirshfeld_moment_μB": 3.45, "lowest_empty_level": {"share_on_the_guest": 0.69}, "atoms_within_3.6_Å_of_the_guest_xyz": "Se -2.04 0.14 1.30; Se 0.32 -1.77 -1.69; Se 0.81 2.21 -0.87; Se 1.98 -0.66 1.43; Ge 1.99 -2.52 -0.17"}, "cell 2": {"from_its_crystal_eV": 1.18, "charge_correction_in_that_eV": 0.66, "film's_bonds_changed": "none", "neighbours_Å": "Se 2.38, Se 2.43, Se 2.44, Se 2.50, Ge 3.07", "guest's_Bader_charge_e": 0.94, "cell's_moment_μB": 4.0, "guest's_Hirshfeld_moment_μB": 3.4, "lowest_empty_level": {"share_on_the_guest": 0.71}, "atoms_within_3.6_Å_of_the_guest_xyz": "Se -0.51 -1.57 -1.71; Se -0.59 2.35 0.21; Se -1.12 -0.96 1.95; Se 2.35 -0.24 0.80; Ge 1.04 -0.44 2.86; Ge -2.02 1.51 2.22"}, "cell 3": {"from_its_crystal_eV": 0.63, "charge_correction_in_that_eV": 0.67, "film's_bonds_changed": "none", "neighbours_Å": "Se 2.38, Se 2.46, Se 2.49, Se 2.49, Ge 2.86", "guest's_Bader_charge_e": 0.94, "cell's_moment_μB": 4.0, "guest's_Hirshfeld_moment_μB": 3.4, "highest_filled_level": {"share_on_the_guest": 0.74}, "lowest_empty_level": {"share_on_the_guest": 0.6}, "atoms_within_3.6_Å_of_the_guest_xyz": "Se 0.97 1.77 -1.26; Se 0.52 -2.04 -1.26; Se -2.35 -0.11 0.81; Se 1.20 0.15 2.18; Ge 2.52 1.29 0.39; Se -3.20 -0.54 -1.37; Ge -1.70 -2.29 -2.12"}}}, "+3": {"mean_from_its_crystal_eV": {"r²SCAN": 2.5, "r²SCAN+rVV10": 2.46, "PBEsol": 2.52}, "mean_from_the_free_atom_eV": {"r²SCAN": -2.13, "r²SCAN+rVV10": -2.43, "PBEsol": -3.13, "HSE06": -1.33, "DD-PBE0": -1.55}, "r²SCAN_lowest_sites": {"cell 1": {"from_its_crystal_eV": 2.47, "charge_correction_in_that_eV": 1.3, "film's_bonds_changed": "none", "neighbours_Å": "Se 2.42, Se 2.58, Se 2.59, Se 2.63, Se 2.70", "guest's_Bader_charge_e": 1.0, "cell's_moment_μB": 3.0, "guest's_Hirshfeld_moment_μB": 3.45, "atoms_within_3.6_Å_of_the_guest_xyz": "Se 0.85 2.15 0.71; Se 1.25 -1.08 1.98; Se 1.53 0.07 -2.10; Se -0.23 -2.48 -0.86; Se -2.62 0.16 0.62; Ge 1.76 -2.94 0.56"}, "cell 2": {"from_its_crystal_eV": 2.81, "charge_correction_in_that_eV": 1.44, "film's_bonds_changed": "none", "neighbours_Å": "Se 2.37, Se 2.40, Se 2.43, Se 2.45, Ge 3.09", "guest's_Bader_charge_e": 1.05, "cell's_moment_μB": 5.0, "guest's_Hirshfeld_moment_μB": 3.64, "lowest_empty_level": {"share_on_the_guest": 0.62}, "atoms_within_3.6_Å_of_the_guest_xyz": "Se -0.75 -1.46 -1.70; Se -0.66 2.31 0.15; Se -1.17 -0.89 1.94; Se 2.30 -0.11 0.84; Ge 0.96 -0.32 2.92; Ge -2.15 1.56 2.15"}, "cell 3": {"from_its_crystal_eV": 2.21, "charge_correction_in_that_eV": 1.47, "film's_bonds_changed": "none", "neighbours_Å": "Se 2.35, Se 2.48, Se 2.50, Se 2.55, Se 2.84, Ge 3.00", "guest's_Bader_charge_e": 1.09, "cell's_moment_μB": 5.0, "guest's_Hirshfeld_moment_μB": 3.68, "lowest_empty_level": {"share_on_the_guest": 0.74}, "atoms_within_3.6_Å_of_the_guest_xyz": "Se 0.89 1.85 -1.13; Se 0.78 -2.03 -1.19; Se -2.29 0.12 1.01; Se 1.20 0.30 2.23; Se -2.48 -0.13 -1.37; Ge 2.53 1.52 0.51; Ge -1.45 -2.24 -2.04"}}}}, "doubts": ["Some of these results are doubtful; see the notes after them."], "notes_on_the_results": {"doubts": ["At charge −1 in cell 1, in HSE06, an electron lies in the film, away from the guest.", "At charge −1 in cell 1, the guest binds to or undoes a flaw of the cell's own (Ge with 2 bonds, Se with 3 bonds), which may hold some of the charge, and may be rarer in a real film.", "At charge −1 in cell 2, in HSE06, an electron lies in the film, away from the guest.", "At charge −1 in cell 2, the guest binds to or undoes a flaw of the cell's own (Ge with 3 bonds), which may hold some of the charge, and may be rarer in a real film.", "At charge −1 in cell 2, the film ends 0.56 eV lower in r²SCAN once the guest is taken out again, and that gain isn't counted.", "At charge −1 in cell 3, in r²SCAN, r²SCAN+rVV10, PBEsol, HSE06 and DD-PBE0, much of the spin lies in the film, away from the guest.", "At charge −1 in cell 3, the guest binds to or undoes a flaw of the cell's own (Se with 1 bonds), which may hold some of the charge, and may be rarer in a real film.", "At charge −1, the cells' sites rank quite differently in PBEsol than in r²SCAN, so the mean there is probably too high, and its levels unsure.", "At charge 0 in cell 1, the guest binds to or undoes a flaw of the cell's own (Ge with 2 bonds, Se with 3 bonds), which may hold some of the charge, and may be rarer in a real film.", "At charge 0 in cell 2, the guest binds to or undoes a flaw of the cell's own (Ge with 3 bonds, Se with 3 bonds), which may hold some of the charge, and may be rarer in a real film.", "At charge 0 in cell 2, the film ends 0.56 eV lower in r²SCAN once the guest is taken out again, and that gain isn't counted.", "At charge 0 in cell 3, the guest binds to or undoes a flaw of the cell's own (Se with 1 bonds), which may hold some of the charge, and may be rarer in a real film.", "At charge 0, the cells' sites rank quite differently in PBEsol than in r²SCAN, so the mean there is probably too high, and its levels unsure.", "At charge +1 in cell 1, in r²SCAN, r²SCAN+rVV10, HSE06 and DD-PBE0, a hole lies in the film, or in a new bond between its anions.", "At charge +1 in cell 1, in PBEsol, much of the spin lies in the film, away from the guest.", "At charge +1 in cell 1, the guest binds to or undoes a flaw of the cell's own (Ge with 2 bonds, Se with 3 bonds), which may hold some of the charge, and may be rarer in a real film.", "At charge +1 in cell 2, the guest binds to or undoes a flaw of the cell's own (Ge with 3 bonds, Se with 3 bonds), which may hold some of the charge, and may be rarer in a real film.", "At charge +1 in cell 2, a site that was lower only by the film's own settling was passed over.", "At charge +1 in cell 3, the guest binds to or undoes a flaw of the cell's own (Se with 1 bonds), which may hold some of the charge, and may be rarer in a real film.", "At charge +1, the cells' sites rank quite differently in PBEsol than in r²SCAN, so the mean there is probably too high, and its levels unsure.", "At charge +2 in cell 1, the guest binds to or undoes a flaw of the cell's own (Ge with 2 bonds, Se with 3 bonds), which may hold some of the charge, and may be rarer in a real film.", "At charge +2 in cell 3, the guest binds to or undoes a flaw of the cell's own (Se with 1 bonds), which may hold some of the charge, and may be rarer in a real film.", "At charge +3 in cell 1, in r²SCAN, r²SCAN+rVV10, PBEsol, HSE06 and DD-PBE0, a hole lies in the film, or in a new bond between its anions.", "At charge +3 in cell 1, the guest binds to or undoes a flaw of the cell's own (Ge with 2 bonds), which may hold some of the charge, and may be rarer in a real film.", "At charge +3 in cell 1, the film ends 0.15 eV lower in r²SCAN once the guest is taken out again, and that gain isn't counted.", "At charge +3 in cell 3, the guest binds to or undoes a flaw of the cell's own (Se with 1 bonds), which may hold some of the charge, and may be rarer in a real film.", "At charge +3, the cells' sites rank quite differently in HSE06 than in r²SCAN, so the mean there is probably too high, and its levels unsure."]}, "run_times": ["the guest's starting places, by geometry alone, 3 runs: 7 to 8 s each on 4 vCPUs (AMD EPYC 9755).", "relaxations with a learned potential, and not DFT, 30 runs (103 atoms): 3 to 25 s each on one shared H100.", "relaxations at each charge, in r²SCAN at the searches' cutoff, in our DFT code, 3 runs (103 atoms): 502 to 546 s each on one H100.", "relaxations at each charge, in r²SCAN at the searches' cutoff, in our DFT code, 7 runs (103 atoms): 907 to 8,054 s each on 4 vCPUs (AMD EPYC 9755).", "single points in r²SCAN, then r²SCAN+rVV10, then PBEsol, with the search for lower states, in our DFT code, 18 runs (102 to 103 atoms): 239 to 2,875 s each on 8 vCPUs (AMD EPYC, AMD EPYC 9755).", "single points in HSE06, then DD-PBE0, with the search for lower states, in our DFT code, 3 runs (102 atoms): 45 to 49 s each on one H200.", "relaxations of the film with the guest taken out, in r²SCAN at the searches' cutoff, in our DFT code, 5 runs (102 atoms): 301 to 2,429 s each on 4 vCPUs (AMD EPYC 9755).", "single points in r²SCAN, with the search for lower states, in our DFT code, 4 runs (102 atoms): 266 to 824 s each on 8 vCPUs (AMD EPYC 9755).", "single points in HSE06, then DD-PBE0, with the search for lower states, in our DFT code, 15 runs (103 atoms): 55 to 129 s each on one H100.", "the free atom in r²SCAN, in our DFT code (1 atoms): 56 s on 8 vCPUs (AMD EPYC).", "the free atom in r²SCAN+rVV10, in our DFT code (1 atoms): 90 s on 8 vCPUs (AMD EPYC).", "the free atom in PBEsol, in our DFT code (1 atoms): 75 s on 8 vCPUs (AMD EPYC).", "the free atom in HSE06, in our DFT code (1 atoms): 60 s on 8 vCPUs (AMD EPYC).", "the free atom in DD-PBE0, in our DFT code (1 atoms): 78 s on 8 vCPUs (AMD EPYC 9755).", "the guest's own crystal, relaxed in r²SCAN, in our DFT code (1 atoms): 8 s on 8 vCPUs (AMD EPYC).", "the guest's own crystal, relaxed in r²SCAN+rVV10, in our DFT code (1 atoms): 10 s on 8 vCPUs (AMD EPYC).", "the guest's own crystal, relaxed in PBEsol, in our DFT code (1 atoms): 7 s on 8 vCPUs (AMD EPYC)."]}